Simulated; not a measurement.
{"formula": "Li5AuO4", "space_group": "C2/m", "property": "spin–orbit splittings at the band edges", "method": {"name": "r²SCAN with spin–orbit coupling", "program": "dft", "known_error": "In our tests on 11 semiconductors with no atom heavier than tellurium, r²SCAN's split-off energies were typically 5% under the measured ones (in Carrier and Wei, arXiv:cond-mat/0403409), while its gaps are usually too narrow, and its spin splittings have had only one test against measurement (Sakano et al., arXiv:1205.3005)."}, "notes": ["The bands, and so the gap, were made self-consistent with spin–orbit coupling, with no atom moved.", "The crystal has an inversion, which with time reversal keeps every level twofold, so no band's spins are split.", "Coordinates of k are in the reciprocal axes of the conventional cell.", "The remaining notes are on the crystal's structure and ground state.", "In our tests on compounds of Rh, Ir, Pd, Pt or Au with oxygen or a halogen, the gap in r²SCAN was typically 30 to 50% narrower than HSE06's, which may itself be too wide."], "structure": {"cell": {"a": 4.69, "b": 9.443, "c": 4.686, "beta": 102.51}, "sites": [["Li", "2a", 0, 0, 0], ["Li", "4g", 0, 0.2806, 0], ["Li", "4h", 0, 0.2092, 0.5], ["Au", "2d", 0, 0.5, 0.5], ["O", "8j", 0.2442, 0.3526, 0.7498]], "relaxed_in": "r²SCAN", "starting_structure": "a calculated one from the Materials Project"}, "values": {"r²SCAN_gap_without_the_coupling_eV": 2.44, "r²SCAN_gap_with_the_coupling_eV": 2.46, "valence_top_at": "zone-boundary point k = (0, 1, 0.5)", "conduction_bottom_at": "zone-boundary point k = (0, 1, 0.5)", "valence_spin_splitting_meV": 0, "valence_spin_splitting_coefficient_α_eV_Å": 0, "conduction_spin_splitting_meV": 0, "conduction_spin_splitting_coefficient_α_eV_Å": 0}, "ground_state": {"method": "r²SCAN", "program": "dft", "energy_above_hull_meV_per_atom": 0, "magnetic_order": "none"}, "notes_on_the_results": {"notes": ["Without the coupling, neither edge is a threefold level that lies clear of the other bands, so no split-off energy is given."]}, "run_times": {"this_property": ["r²SCAN+SOC single point with band energies (10 atoms, 96 k-points, with a search for the band edges over many further k-points): 9 s on 16 vCPUs (Intel Xeon)."]}}